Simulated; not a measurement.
{"series": "Re through openings in monolayer 1T-SnS₂", "what_changes": "the opening", "about": "These values are gathered from the members' own records, and the series may have further members that aren't given here. A pair of members is compared in the methods that have both. The methods disagree on it if two put it in opposite orders, each by more than any stated margin, and it's otherwise too close to tell if one is within that margin. Signs are counted likewise. A percentage is null where the mean size is within the margin. Agreement between methods doesn't show that they're right.", "quantities": [{"quantity": "the barrier for one neutral atom to pass through, from where it lands on the upper face (0 where it falls into the opening; a low one can hide a deep trap, as it leaves out the energy to get away), in eV", "methods_and_checks": ["Plane-wave PAW DFT in our DFT code, on a neutral, free-standing sheet. r²SCAN+rVV10 (in TaS₂ and NbS₂, rev-vdW-DF2) relaxed the minima and paths, which the learned potential PET-MAD-S 1.6 proposed, and the other functionals are single points at its structures. The barriers are unchecked, as we found no measured one for a metal's passage through a known opening. Against related measurements, mostly on supported sheets or bulk crystals, r²SCAN+rVV10 missed two of our marks. Taking a top under the free atom's energy plus 0.3 eV as passable, it gave 4 of 5 reported outcomes (3 of them inferred with DFT's help), but not the only one that was blocked, Au at bilayer silica. For K on graphene it gave a binding 46% (0.46 eV) stronger, and a height just over 7% lower, than those on graphite, against marks of 25% and 7%. It met our marks on 6 bond lengths in graphene's holes (1.2% off on average; 4 are EXAFS fits of N-doped carbon powders) and on adatoms' sites and magnetism (5 of 6 right, but not Co's site). The search can miss a lower path or minimum. A second one, with other random starts and twice the effort, moved 5 of 58 random cases' barriers by over 0.1 eV: one down by 0.4 eV (53%), and four up by 8 to 14%. Another learned potential led DFT to a barrier over 0.1 eV lower in 2 of 27 (by 4 to 5%), and to such a deeper minimum in 1 of 28 (by 7% of its binding). Cells about twice as large moved 10 barriers by 0.05 eV on average (1.5% of their mean, but 45% of the smallest), and their binding energies by up to 7%, though the cases that depend most on the k-mesh weren't among them. In 4 cases VASP, on the same structures, differed by up to 0.02 eV in the barrier (at most 8%) and up to 0.13 eV in the binding energy (29% of that one)."], "members": [{"member": "no defect", "note": "A trap lies on the path, out of which the atom has to climb about 3.2 eV in r²SCAN+rVV10, more than the barrier from above.", "r²SCAN+rVV10": 1.48, "HSE06+rVV10": 1.07, "rev-vdW-DF2": 1.56, "RPBE": 1.53}, {"member": "one S vacancy in the upper face", "note": "A trap lies on the path, out of which the atom has to climb about 2.8 eV in r²SCAN+rVV10, more than the barrier from above. On the way from below the atom meets a trap, out of which it has to climb about 4.0 eV in r²SCAN+rVV10, more than the barrier from that side.", "r²SCAN+rVV10": 0.94, "HSE06+rVV10": 0.73, "rev-vdW-DF2": 0.98, "RPBE": 1.08}, {"member": "two S vacancies, one in each face and as close as they can be", "note": "The top is a crossing of two electronic states, and not a smooth saddle. Other functionals would put that crossing elsewhere, so their single points there are probably too low.", "r²SCAN+rVV10": 2.01, "HSE06+rVV10": 2.21, "rev-vdW-DF2": 1.66, "RPBE": 1.55}], "agreement": {"margin": 0.1, "all methods": {"on_each_member's_sign": {"agree": 3, "disagree": 0}, "on_each_pair's_order": {"agree": 2, "disagree": 0, "too_close_to_tell": 1}}, "HSE06+rVV10 against r²SCAN+rVV10": {"on_each_member's_sign": {"agree": 3, "disagree": 0}, "on_each_pair's_order": {"agree": 3, "disagree": 0}, "mean_difference": -0.14, "mean_absolute_difference_as_percent_of_the_mean_size": 18.5, "mean_absolute_difference_in_changes_between_members_as_percent_of_their_mean_size": 57.0}, "rev-vdW-DF2 against r²SCAN+rVV10": {"on_each_member's_sign": {"agree": 3, "disagree": 0}, "on_each_pair's_order": {"agree": 2, "disagree": 0, "too_close_to_tell": 1}, "mean_difference": -0.0767, "mean_absolute_difference_as_percent_of_the_mean_size": 10.6, "mean_absolute_difference_in_changes_between_members_as_percent_of_their_mean_size": 40.2}, "RPBE against r²SCAN+rVV10": {"on_each_member's_sign": {"agree": 3, "disagree": 0}, "on_each_pair's_order": {"agree": 2, "disagree": 0, "too_close_to_tell": 1}, "mean_difference": -0.09, "mean_absolute_difference_as_percent_of_the_mean_size": 14.7, "mean_absolute_difference_in_changes_between_members_as_percent_of_their_mean_size": 56.1}}}, {"quantity": "the atom's binding energy in the deepest minimum that was found at the opening with the sheet's atoms in their places, from the free atom (positive where it binds), in eV", "methods_and_checks": ["Plane-wave PAW DFT in our DFT code, on a neutral, free-standing sheet. r²SCAN+rVV10 (in TaS₂ and NbS₂, rev-vdW-DF2) relaxed the minima and paths, which the learned potential PET-MAD-S 1.6 proposed, and the other functionals are single points at its structures. The barriers are unchecked, as we found no measured one for a metal's passage through a known opening. Against related measurements, mostly on supported sheets or bulk crystals, r²SCAN+rVV10 missed two of our marks. Taking a top under the free atom's energy plus 0.3 eV as passable, it gave 4 of 5 reported outcomes (3 of them inferred with DFT's help), but not the only one that was blocked, Au at bilayer silica. For K on graphene it gave a binding 46% (0.46 eV) stronger, and a height just over 7% lower, than those on graphite, against marks of 25% and 7%. It met our marks on 6 bond lengths in graphene's holes (1.2% off on average; 4 are EXAFS fits of N-doped carbon powders) and on adatoms' sites and magnetism (5 of 6 right, but not Co's site). The search can miss a lower path or minimum. A second one, with other random starts and twice the effort, moved 5 of 58 random cases' barriers by over 0.1 eV: one down by 0.4 eV (53%), and four up by 8 to 14%. Another learned potential led DFT to a barrier over 0.1 eV lower in 2 of 27 (by 4 to 5%), and to such a deeper minimum in 1 of 28 (by 7% of its binding). Cells about twice as large moved 10 barriers by 0.05 eV on average (1.5% of their mean, but 45% of the smallest), and their binding energies by up to 7%, though the cases that depend most on the k-mesh weren't among them. In 4 cases VASP, on the same structures, differed by up to 0.02 eV in the barrier (at most 8%) and up to 0.13 eV in the binding energy (29% of that one)."], "members": [{"member": "no defect", "note": "In r²SCAN+rVV10 a minimum with an atom of the sheet out of its place lies 2.32 eV deeper.", "r²SCAN+rVV10": 5.21, "HSE06+rVV10": 4.65, "rev-vdW-DF2": 6.08, "RPBE": 5.12}, {"member": "one S vacancy in the upper face", "note": "In r²SCAN+rVV10 a minimum with an atom of the sheet out of its place lies 2.31 eV deeper.", "r²SCAN+rVV10": 5.66, "HSE06+rVV10": 5.05, "rev-vdW-DF2": 6.15, "RPBE": 5.11}, {"member": "two S vacancies, one in each face and as close as they can be", "note": "The top is a crossing of two electronic states, and not a smooth saddle. Other functionals would put that crossing elsewhere, so their single points there are probably too low.", "r²SCAN+rVV10": 6.39, "HSE06+rVV10": 6.11, "rev-vdW-DF2": 6.47, "RPBE": 5.42}], "agreement": {"margin": 0.1, "all methods": {"on_each_member's_sign": {"agree": 3, "disagree": 0}, "on_each_pair's_order": {"agree": 2, "disagree": 0, "too_close_to_tell": 1}}, "HSE06+rVV10 against r²SCAN+rVV10": {"on_each_member's_sign": {"agree": 3, "disagree": 0}, "on_each_pair's_order": {"agree": 3, "disagree": 0}, "mean_difference": -0.483, "mean_absolute_difference_as_percent_of_the_mean_size": 8.4, "mean_absolute_difference_in_changes_between_members_as_percent_of_their_mean_size": 28.0}, "rev-vdW-DF2 against r²SCAN+rVV10": {"on_each_member's_sign": {"agree": 3, "disagree": 0}, "on_each_pair's_order": {"agree": 2, "disagree": 0, "too_close_to_tell": 1}, "mean_difference": 0.48, "mean_absolute_difference_as_percent_of_the_mean_size": 8.3, "mean_absolute_difference_in_changes_between_members_as_percent_of_their_mean_size": 66.9}, "RPBE against r²SCAN+rVV10": {"on_each_member's_sign": {"agree": 3, "disagree": 0}, "on_each_pair's_order": {"agree": 2, "disagree": 0, "too_close_to_tell": 1}, "mean_difference": -0.537, "mean_absolute_difference_as_percent_of_the_mean_size": 9.3, "mean_absolute_difference_in_changes_between_members_as_percent_of_their_mean_size": 74.6}}}]}